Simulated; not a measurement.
{"formula": "C10H10O6", "space_group": "P-1", "property": "electric field gradients and quadrupole couplings", "method": {"name": "r²SCAN+rVV10", "program": "dft", "known_error": "In our tests on 74 crystals, 83 quadrupole couplings of various elements lay typically 10% from the measured ones, and within 25% four times in five, though small ones can be far off."}, "notes": ["The gradients are for atoms at rest. Vzz is the tensor's principal value of largest size. A coupling is the size of eQVzz/h, for the isotope's tabulated quadrupole moment Q (Stone, IAEA, INDC(NDS)-0833, 2021). A site's number counts its element's sites in the structure's order.", "Our tests had no ²H. Where water or a CH₃, NH₃ or NH₄ group turns, a measured coupling is an average, and can be far smaller.", "The remaining notes are on the crystal's structure and ground state.", "In a crystal of molecules, the gap in r²SCAN+rVV10 was typically 35 to 45% narrower than by G₀W₀ in our tests."], "caution": "Some of these results are doubtful; see the notes after them.", "structure": {"cell": {"a": 6.318, "b": 6.768, "c": 6.662, "alpha": 103.05, "beta": 115.58, "gamma": 107.34}, "sites": [["C", "2i", 0.0269, 0.2081, 0.1295], ["C", "2i", 0.0692, 0.2988, 0.6593], ["C", "2i", 0.1485, 0.5377, 0.8145], ["C", "2i", 0.2169, 0.9558, 0.0752], ["C", "2i", 0.2429, 0.1628, 0.2045], ["H", "2i", 0.2176, 0.0919, 0.6262], ["H", "2i", 0.2329, 0.5557, 1.0039], ["H", "2i", 0.304, 0.6539, 0.8054], ["H", "2i", 0.3882, 0.9259, 0.139], ["H", "2i", 0.4318, 0.2889, 0.3655], ["O", "2i", 0.0718, 0.4183, 0.2665], ["O", "2i", 0.158, 0.8396, 0.5015], ["O", "2i", 0.2728, 0.2574, 0.7211]], "relaxed_in": "r²SCAN+rVV10", "starting_structure": "a measured one from the Crystallography Open Database"}, "values": {"sites": {"C1": {"Vzz_1e21_V_per_m2": -3.43, "asymmetry": 0.51}, "C2": {"Vzz_1e21_V_per_m2": 3.97, "asymmetry": 0.76}, "C3": {"Vzz_1e21_V_per_m2": 3.85, "asymmetry": 0.25}, "C4": {"Vzz_1e21_V_per_m2": 2.15, "asymmetry": 0.21}, "C5": {"Vzz_1e21_V_per_m2": 2.3, "asymmetry": 0.14}, "H1": {"Vzz_1e21_V_per_m2": 2.18, "asymmetry": 0.19, "isotope": "2H", "quadrupole_coupling_size_MHz": 0.151, "highest_NQR_line_MHz": 0.12}, "H2": {"Vzz_1e21_V_per_m2": 2.56, "asymmetry": 0.08, "isotope": "2H", "quadrupole_coupling_size_MHz": 0.177, "highest_NQR_line_MHz": 0.136}, "H3": {"Vzz_1e21_V_per_m2": 2.59, "asymmetry": 0.08, "isotope": "2H", "quadrupole_coupling_size_MHz": 0.179, "highest_NQR_line_MHz": 0.138}, "H4": {"Vzz_1e21_V_per_m2": 2.95, "asymmetry": 0.08, "isotope": "2H", "quadrupole_coupling_size_MHz": 0.204, "highest_NQR_line_MHz": 0.157}, "H5": {"Vzz_1e21_V_per_m2": 2.82, "asymmetry": 0.06, "isotope": "2H", "quadrupole_coupling_size_MHz": 0.195, "highest_NQR_line_MHz": 0.149}, "O1": {"Vzz_1e21_V_per_m2": 17.5, "asymmetry": 0.81, "Vzz_axis": "at 33° to its shortest bond (to C)", "isotope": "17O", "quadrupole_coupling_size_MHz": 10.9, "highest_NQR_line_MHz": 2.96}, "O2": {"Vzz_1e21_V_per_m2": -12.6, "asymmetry": 0.37, "Vzz_axis": "at 86° to its shortest bond (to C)", "isotope": "17O", "quadrupole_coupling_size_MHz": 7.83, "highest_NQR_line_MHz": 2.29}, "O3": {"Vzz_1e21_V_per_m2": 12.5, "asymmetry": 0.2, "Vzz_axis": "at 45° to the line to its nearest atom, an H", "isotope": "17O", "quadrupole_coupling_size_MHz": 7.73, "highest_NQR_line_MHz": 2.3}}}, "ground_state": {"method": "r²SCAN+rVV10", "program": "dft", "energy_above_hull_meV_per_atom": 212, "magnetic_order": "none"}, "notes_on_the_results": {"notes": ["By Löwdin's projections, O1's p orbital along the axis of Vzz holds 1.25 electrons, and the two across it 1.73 each on average; O2's p orbital along the axis of Vzz holds 1.79 electrons, and the two across it 1.49 each on average; O3's p orbital along the axis of Vzz holds 1.37 electrons, and the two across it 1.73 each on average. These counts move charge from anions to cations, so they compare only between sites with like neighbours, and to about 0.03 electron. In our tests such counts followed large changes of a gradient, but not always those of about 10%.", "Where the asymmetry is near 1, Vzz's sign and axis say little.", "The remaining notes are on the crystal's structure and ground state.", "Its volume ends 8% smaller than in the measured structure from which it began. The calculation leaves out thermal and zero-point expansion."]}, "run_times": {"this_property": ["r²SCAN+rVV10 single point with electric field gradients (26 atoms, 6×6×6 k-mesh): 21 s on 16 vCPUs (Intel Xeon).", "r²SCAN+rVV10 single point (26 atoms, 6×6×6 k-mesh): 13 s on 16 vCPUs (AMD EPYC).", "Together these used 9.1 vCPU-minutes."]}}